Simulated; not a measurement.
{"material": "amorphous B₀.₉Al₀.₁O₁.₅ on monolayer WS₂", "family": "amorphous insulators on monolayer channels", "design": {"channel": "WS2", "host": "B", "guest": "Al", "share": 0.1, "nitrogen": 0}, "what": "one periodic stack of amorphous B₀.₉Al₀.₁O₁.₅ and monolayer WS₂, with two interfaces", "formula": "Al6W12B52H8O91S24", "method": "A stack is periodic, with one perfect trigonal prismatic sheet of 12 formula units between the two faces of a film of the insulator. The film was melted and quenched alone by the learned potential PET-MAD, with every mass set to 25 u, and four hydrogens on each face, which extra anions balance (two H₂O in an oxide). Restraints kept it within 21 Å, the anions apart, and each hydrogen on an anion near its face. That potential, with D3's dispersion, laid the sheet on the film and set the stack's height. Then r²SCAN+rVV10 relaxed its atoms for up to about eight steps at Γ, and r²SCAN at one other k-point lined up the sheet and the film's middle by the potentials at their atoms. The insulator's edges are medians over 6 cells of the glass alone, which PET-MAD quenched and r²SCAN relaxed. They are from PBE0 with 1/ε∞ of exact exchange, in one snapshot of PET-MAD's zero-point and 300 K vibrations. The sheet is cut from the 2H crystal, as r²SCAN+rVV10 relaxes that. Its edges are the free sheet's in HSE06, each moved as spin–orbit coupling moves r²SCAN's. The code is our DFT code, but for the crystal, the spin–orbit shifts and the glass's ε∞, which are VASP's. VASP is version 6.6.1, in our patched build r9 for the channel, and its unpatched build for the permittivity. Stacks and cells of the glass are tested by their structures, with limits of our own, and those that fail are left out of the means. A stack fails if its film flew apart in the melt, if its film is polarised, if it holds a molecule of N₂, or if it partly crystallised. A cell of the glass fails for either of the last two reasons, and also counts as partly crystallised if neighbouring cations' bond-order vectors q₆ overlap by over 0.5 on average. One with a bond between two anions is also run in r²SCAN on 2×2×2 k-points, and fails unless it has a gap of at least 0.5 eV there. Any that fail several tests are counted under only one. The method's own check against measurements was made without these tests. A film counts as polarised if its ions' formal charges, such as −2 for O, add up to a dipole of over 15 e Å, or if its potential varies by over 1 eV with depth. That potential is r²SCAN's at the atoms, less the bulk glass's, averaged over each of six layers 3 Å deep, and without the part that the two surfaces share in the median of this design's films. In 1 of the 6 cells of the glass that count, the conduction edge passes over a different number of empty levels in the snapshot than at rest, so its shift with the vibrations is partly a change of level.", "check_against_measurements": {"summary": "This method failed its check, against 20 barriers for holes by photoemission on MoS₂ and WS₂ of one or more layers. A change of insulator was 1.31 eV off (root mean square), where 0.5 was allowed and predicting no change gives 1.28. The values were 1.0 eV off, and the worst, one each of TiO₂ and ZnO, 2.5 eV. Three changes of channel on silica were 0.95 eV off, against 0.57. Six conduction edges by internal photoemission were from 0.4 eV too low to 1.4 eV too high. These figures are from before hydrogen was tethered to the anions in the melt. The channel's gap, which the barrier for electrons subtracts, is unchecked, as are the density, the permittivity and the bonds.", "properties": {}}, "caveats": ["A stack has a gap if r²SCAN gives it over 0.3 eV at its one k-point. The others are averaged in, and the mean is unsound if they are the majority.", "By our own rule, a cell is partly crystallised if its cations' strongest Bragg peak is over half a perfect crystal's. Glassy ones have 0.15 to 0.4 of it, and some lie between.", "The hybrid's gaps of these glasses can miss those of real films by about 2 eV either way. Silica's is 9.9 eV against a measured 8.9 (Afanas'ev and Stesmans, 2000).", "The quick quench leaves defects in some films, such as molecules of water, or silicon with under four anions."], "caution": "Some of these results are doubtful; see the notes after them.", "this_stack": {"electron_barrier_ev": 3.344, "hole_barrier_ev": 4.599, "r2scan_gap_at_one_k_point_ev": 2.489}, "mean_of_all_stacks": {"electron_barrier_ev": 3.262, "hole_barrier_ev": 4.68, "percent_with_a_gap": 100.0}, "stacks_in_the_mean": "7 of 16", "partly_crystallised": false, "strongest_bragg_peak_of_the_cations": 0.18, "closest_pair_across_without_hydrogen": {"atoms": "S–O", "angstrom": 3.17}, "hydrogens_on_no_anion": 0, "oxygens_with_two_or_more_hydrogens": 0, "quench_ps": 13.8, "structure_from_learned_potential": {"lattice_angstrom": [[10.97, 0.0, 0.0], [-5.485, 9.5, 0.0], [0.0, 0.0, 28.351]], "sites_fractional": [["W", 0.1769, 0.6628, 0.0549], ["S", 0.8429, 0.3286, 1.0], ["S", 0.843, 0.3301, 0.1092], ["W", 0.3432, 0.9959, 0.055], ["S", 0.0109, 0.6632, 0.9998], ["S", 0.0092, 0.6624, 0.1098], ["W", 0.1758, 0.1621, 0.0546], ["S", 0.8442, 0.8291, 0.9989], ["S", 0.8418, 0.8279, 0.1094], ["W", 0.343, 0.4954, 0.0538], ["S", 0.0098, 0.1628, 0.9993], ["S", 0.0092, 0.1621, 0.1098], ["W", 0.5102, 0.8291, 0.0543], ["S", 0.1751, 0.4956, 0.9997], ["S", 0.1775, 0.496, 0.1096], ["W", 0.5096, 0.3287, 0.054], ["S", 0.1769, 0.9957, 0.9999], ["S", 0.1764, 0.9961, 0.1102], ["W", 0.6769, 0.662, 0.0536], ["S", 0.3425, 0.3282, 0.9989], ["S", 0.3436, 0.3303, 0.1089], ["W", 0.8434, 0.9955, 0.0542], ["S", 0.5096, 0.6627, 0.9985], ["S", 0.5105, 0.6616, 0.1081], ["W", 0.6759, 0.1617, 0.0545], ["S", 0.3434, 0.8296, 0.0002], ["S", 0.3443, 0.8294, 0.11], ["W", 0.8429, 0.4961, 0.0542], ["S", 0.5093, 0.1611, 0.9994], ["S", 0.5102, 0.1635, 0.1097], ["W", 0.0099, 0.8295, 0.0547], ["S", 0.6768, 0.495, 0.9987], ["S", 0.6761, 0.4956, 0.1087], ["W", 0.0098, 0.3283, 0.0547], ["S", 0.6763, 0.9959, 0.9992], ["S", 0.6767, 0.9953, 0.1094], ["O", 0.3871, 0.2014, 0.5092], ["B", 0.3885, 0.3223, 0.2535], ["B", 0.5045, 0.1505, 0.6496], ["O", 0.7048, 0.3723, 0.2909], ["B", 0.5873, 0.6975, 0.507], ["B", 0.3289, 0.0946, 0.5417], ["O", 0.1981, 0.0511, 0.56], ["O", 0.9121, 0.7393, 0.6913], ["O", 0.7401, 0.1846, 0.3528], ["B", 0.9244, 0.1455, 0.5083], ["B", 0.1153, 0.6277, 0.4844], ["B", 0.4902, 0.193, 0.3848], ["B", 0.2916, 0.0971, 0.7378], ["O", 0.6035, 0.3038, 0.7358], ["B", 0.3056, 0.68, 0.7916], ["B", 0.7478, 0.6524, 0.2235], ["O", 0.2588, 0.9034, 0.9028], ["O", 0.0573, 0.7983, 0.2348], ["Al", 0.0537, 0.9056, 0.6951], ["O", 0.3072, 0.4954, 0.3084], ["B", 0.6443, 0.3996, 0.3284], ["O", 0.7973, 0.9604, 0.4161], ["B", 0.2832, 0.0159, 0.4267], ["B", 0.2012, 0.8672, 0.2435], ["O", 0.6241, 0.6113, 0.2015], ["O", 0.202, 0.6676, 0.9066], ["Al", 0.4423, 0.8288, 0.2393], ["B", 0.2991, 0.4182, 0.6011], ["O", 0.997, 0.2454, 0.474], ["O", 0.0682, 0.4493, 0.7374], ["O", 0.4426, 0.7439, 0.8053], ["O", 0.7798, 0.6111, 0.4676], ["O", 0.9472, 0.7113, 0.5285], ["O", 0.8147, 0.2975, 0.7387], ["O", 0.951, 0.181, 0.5539], ["O", 0.9729, 0.2102, 0.7375], ["O", 0.6945, 0.9639, 0.6636], ["B", 0.5955, 0.6319, 0.7264], ["O", 0.9879, 0.5966, 0.4647], ["O", 0.9447, 0.5078, 0.2681], ["O", 0.036, 0.4, 0.4108], ["B", 0.1652, 0.5164, 0.4194], ["Al", 0.4432, 0.3523, 0.6769], ["B", 0.5301, 0.2642, 0.5009], ["O", 0.4393, 0.3212, 0.2102], ["O", 0.2638, 0.5595, 0.3844], ["O", 0.9522, 0.3395, 0.8964], ["O", 0.2602, 0.6776, 0.7475], ["B", 0.7478, 0.3704, 0.7275], ["O", 0.5751, 0.1589, 0.4094], ["B", 0.7612, 0.8774, 0.3771], ["O", 0.1996, 0.5911, 0.4605], ["B", 0.1595, 0.7669, 0.8968], ["Al", 0.1535, 0.1683, 0.6606], ["B", 0.0543, 0.2488, 0.5864], ["B", 0.6377, 0.1247, 0.829], ["O", 0.764, 0.2266, 0.2151], ["B", 0.8101, 0.4775, 0.263], ["O", 0.9345, 0.302, 0.2991], ["O", 0.6073, 0.2251, 0.8133], ["O", 0.0582, 0.6522, 0.7111], ["B", 0.947, 0.2926, 0.4394], ["O", 0.7454, 0.1651, 0.8604], ["B", 0.8086, 0.1997, 0.3124], ["B", 0.1489, 0.9522, 0.5957], ["O", 0.1133, 0.8165, 0.5891], ["B", 0.9798, 0.8628, 0.2418], ["O", 0.4449, 0.7692, 0.6134], ["O", 0.5306, 0.5988, 0.3453], ["B", 0.5514, 0.1021, 0.5523], ["B", 0.9205, 0.0723, 0.7256], ["O", 0.5664, 0.9914, 0.2143], ["B", 0.695, 0.8889, 0.7007], ["O", 0.5409, 0.7415, 0.5434], ["B", 0.7121, 0.1964, 0.399], ["B", 0.9615, 0.7948, 0.8705], ["O", 0.1378, 0.9973, 0.6402], ["O", 0.53, 0.8438, 0.2933], ["O", 0.4059, 0.0392, 0.5601], ["B", 0.4355, 0.5636, 0.8741], ["O", 0.307, 0.3298, 0.6359], ["O", 0.2056, 0.6073, 0.8265], ["O", 0.7491, 0.9371, 0.336], ["B", 0.6584, 0.9382, 0.3047], ["O", 0.8362, 0.7908, 0.2365], ["O", 0.5582, 0.9908, 0.8127], ["B", 0.1241, 0.5901, 0.7319], ["O", 0.4139, 0.5443, 0.5945], ["B", 0.0004, 0.4473, 0.2959], ["B", 0.1907, 0.0777, 0.2581], ["O", 0.4421, 0.6924, 0.208], ["B", 0.6792, 0.0969, 0.233], ["O", 0.6559, 0.7851, 0.4698], ["B", 0.9234, 0.6266, 0.7027], ["O", 0.0327, 0.1946, 0.63], ["B", 0.8162, 0.2937, 0.8828], ["O", 0.8267, 0.0087, 0.4986], ["O", 0.7093, 0.5341, 0.3459], ["B", 0.7609, 0.9187, 0.4625], ["O", 0.1196, 0.5332, 0.3189], ["O", 0.2991, 0.1992, 0.7056], ["O", 0.314, 0.5405, 0.8871], ["O", 0.2665, 0.0097, 0.255], ["O", 0.0294, 0.9335, 0.8857], ["O", 0.7278, 0.0801, 0.2801], ["O", 0.4838, 0.03, 0.6587], ["O", 0.673, 0.8604, 0.8338], ["Al", 0.5653, 0.9438, 0.6246], ["O", 0.6049, 0.7488, 0.7046], ["O", 0.3914, 0.1385, 0.7729], ["O", 0.7556, 0.7507, 0.3766], ["O", 0.2166, 0.9159, 0.453], ["O", 0.5624, 0.5614, 0.5037], ["O", 0.8428, 0.7334, 0.8465], ["O", 0.7928, 0.9623, 0.7367], ["O", 0.4716, 0.433, 0.2837], ["O", 0.7792, 0.548, 0.2307], ["O", 0.0457, 0.0037, 0.2535], ["O", 0.2735, 0.8004, 0.2408], ["O", 0.6267, 0.0609, 0.5769], ["Al", 0.691, 0.7135, 0.8234], ["O", 0.1799, 0.3698, 0.5747], ["B", 0.0739, 0.7408, 0.5478], ["O", 0.7579, 0.3749, 0.8935], ["O", 0.6096, 0.2135, 0.5207], ["O", 0.8038, 0.2334, 0.4344], ["B", 0.6448, 0.5194, 0.4814], ["B", 0.5645, 0.8697, 0.8174], ["B", 0.2357, 0.6064, 0.8725], ["B", 0.9043, 0.6391, 0.4865], ["B", 0.9495, 0.3202, 0.7369], ["O", 0.0264, 0.7177, 0.8819], ["B", 0.2305, 0.5276, 0.3382], ["B", 0.6638, 0.6266, 0.3557], ["O", 0.5943, 0.3797, 0.4727], ["O", 0.5231, 0.2729, 0.6425], ["O", 0.0172, 0.0463, 0.7034], ["O", 0.5239, 0.509, 0.7026], ["B", 0.4358, 0.5073, 0.3135], ["O", 0.8057, 0.4963, 0.7057], ["O", 0.5521, 0.579, 0.8636], ["O", 0.531, 0.2911, 0.3509], ["O", 0.2582, 0.2182, 0.2673], ["B", 0.5322, 0.22, 0.7738], ["O", 0.648, 0.6353, 0.7698], ["O", 0.1905, 0.9628, 0.7354], ["O", 0.3473, 0.1192, 0.3963], ["B", 0.4618, 0.6839, 0.5841], ["O", 0.1539, 0.6913, 0.5279], ["H", 0.7313, 0.2398, 0.185], ["H", 0.3539, 0.6082, 0.2026], ["H", 0.5205, 0.4134, 0.2033], ["H", 0.5696, 0.6616, 0.2043], ["H", 0.2184, 0.9632, 0.897], ["H", 0.6717, 0.3473, 0.8766], ["H", 0.9794, 0.9813, 0.8767], ["H", 0.9878, 0.4263, 0.9138]]}, "structure_after_r2scan": {"lattice_angstrom": [[10.97, 0.0, 0.0], [-5.485, 9.5, 0.0], [0.0, 0.0, 28.351]], "sites_fractional": [["W", 0.2537, 0.7435, 0.0478], ["S", 0.9209, 0.41, 0.993], ["S", 0.9199, 0.4101, 0.1034], ["W", 0.4202, 0.0762, 0.048], ["S", 0.0873, 0.7436, 0.9924], ["S", 0.0872, 0.7435, 0.1032], ["W", 0.2536, 0.2431, 0.0479], ["S", 0.9209, 0.9103, 0.9922], ["S", 0.92, 0.9092, 0.103], ["W", 0.4207, 0.5768, 0.0474], ["S", 0.0872, 0.243, 0.9926], ["S", 0.0869, 0.2422, 0.1036], ["W", 0.5871, 0.9101, 0.0475], ["S", 0.2522, 0.5755, 0.9929], ["S", 0.2537, 0.5763, 0.103], ["W", 0.5875, 0.4102, 0.0475], ["S", 0.254, 0.077, 0.9926], ["S", 0.2535, 0.0764, 0.1034], ["W", 0.754, 0.7431, 0.0472], ["S", 0.4202, 0.4097, 0.9921], ["S", 0.4209, 0.4107, 0.1025], ["W", 0.9204, 0.0765, 0.0478], ["S", 0.587, 0.7434, 0.9918], ["S", 0.5881, 0.7439, 0.1023], ["W", 0.7536, 0.2431, 0.0479], ["S", 0.4204, 0.9102, 0.9925], ["S", 0.4204, 0.9093, 0.1032], ["W", 0.9206, 0.5769, 0.0477], ["S", 0.5868, 0.2425, 0.9924], ["S", 0.587, 0.2437, 0.1032], ["W", 0.0873, 0.9101, 0.0478], ["S", 0.7543, 0.5763, 0.9919], ["S", 0.7541, 0.577, 0.1028], ["W", 0.0865, 0.4088, 0.0483], ["S", 0.7542, 0.0772, 0.9923], ["S", 0.7534, 0.076, 0.1032], ["O", 0.4072, 0.2068, 0.523], ["B", 0.3327, 0.3031, 0.2532], ["B", 0.473, 0.1, 0.6552], ["O", 0.6486, 0.3511, 0.2942], ["B", 0.5356, 0.6598, 0.5052], ["B", 0.3365, 0.0878, 0.5503], ["O", 0.2077, 0.0488, 0.5698], ["O", 0.916, 0.6939, 0.6971], ["O", 0.6894, 0.1785, 0.3595], ["B", 0.8795, 0.0898, 0.5165], ["B", 0.0836, 0.5955, 0.4886], ["B", 0.4438, 0.1871, 0.3921], ["B", 0.2781, 0.0659, 0.7446], ["O", 0.594, 0.2524, 0.7392], ["B", 0.3425, 0.6793, 0.7748], ["B", 0.7067, 0.6244, 0.2196], ["O", 0.2975, 0.9603, 0.8914], ["O", 0.0268, 0.783, 0.2247], ["Al", 0.0455, 0.8654, 0.7005], ["O", 0.2539, 0.4796, 0.309], ["B", 0.589, 0.3802, 0.3313], ["O", 0.7499, 0.9367, 0.4191], ["B", 0.2502, 0.0197, 0.4401], ["B", 0.171, 0.8571, 0.2338], ["O", 0.5831, 0.5855, 0.1979], ["O", 0.2637, 0.7332, 0.8944], ["Al", 0.4226, 0.8349, 0.2314], ["B", 0.2655, 0.3711, 0.6051], ["O", 0.936, 0.2041, 0.4867], ["O", 0.0619, 0.3976, 0.7485], ["O", 0.4823, 0.7678, 0.7715], ["O", 0.7673, 0.6233, 0.4756], ["O", 0.9484, 0.7184, 0.5314], ["O", 0.8073, 0.2536, 0.7466], ["O", 0.9247, 0.1041, 0.5615], ["O", 0.958, 0.1574, 0.7502], ["O", 0.6713, 0.9215, 0.6691], ["B", 0.6003, 0.5907, 0.7268], ["O", 0.9638, 0.5848, 0.4682], ["O", 0.8934, 0.5114, 0.283], ["O", 0.9839, 0.3464, 0.4192], ["B", 0.114, 0.4621, 0.4256], ["Al", 0.4172, 0.3105, 0.681], ["B", 0.55, 0.26, 0.5156], ["O", 0.3772, 0.3071, 0.2087], ["O", 0.2095, 0.5021, 0.3897], ["O", 0.9775, 0.314, 0.8898], ["O", 0.2642, 0.6167, 0.7362], ["B", 0.7392, 0.3236, 0.7331], ["O", 0.5348, 0.165, 0.4185], ["B", 0.7119, 0.8645, 0.3776], ["O", 0.1535, 0.5399, 0.4661], ["B", 0.2091, 0.8216, 0.8836], ["Al", 0.1285, 0.1292, 0.6692], ["B", 0.0226, 0.1906, 0.5935], ["B", 0.6452, 0.1116, 0.8298], ["O", 0.7412, 0.2427, 0.2208], ["B", 0.7585, 0.4596, 0.2683], ["O", 0.8869, 0.3015, 0.3079], ["O", 0.597, 0.204, 0.8204], ["O", 0.0514, 0.5892, 0.7107], ["B", 0.8898, 0.2456, 0.4492], ["O", 0.7622, 0.1531, 0.8566], ["B", 0.7594, 0.1972, 0.3189], ["B", 0.149, 0.9381, 0.6012], ["O", 0.1183, 0.8058, 0.5912], ["B", 0.9431, 0.8385, 0.2357], ["O", 0.4203, 0.7251, 0.6182], ["O", 0.4821, 0.5906, 0.3417], ["B", 0.5465, 0.0706, 0.559], ["B", 0.9005, 0.0218, 0.7346], ["O", 0.5517, 0.0042, 0.2123], ["B", 0.6848, 0.8424, 0.702], ["O", 0.4801, 0.6931, 0.5418], ["B", 0.6643, 0.1825, 0.4063], ["B", 0.996, 0.8245, 0.8576], ["O", 0.1255, 0.9677, 0.6465], ["O", 0.4921, 0.842, 0.2888], ["O", 0.4012, 0.0149, 0.5644], ["B", 0.4771, 0.5846, 0.8774], ["O", 0.2792, 0.2919, 0.6422], ["O", 0.2741, 0.6511, 0.8181], ["O", 0.6953, 0.9336, 0.3399], ["B", 0.6135, 0.9369, 0.3053], ["O", 0.7998, 0.7629, 0.2308], ["O", 0.572, 0.9828, 0.8092], ["B", 0.1213, 0.5323, 0.7323], ["O", 0.3755, 0.4984, 0.5958], ["B", 0.9521, 0.4469, 0.3069], ["B", 0.1464, 0.0556, 0.256], ["O", 0.4341, 0.7038, 0.2009], ["B", 0.6538, 0.1087, 0.2352], ["O", 0.5947, 0.7519, 0.4681], ["B", 0.9205, 0.5763, 0.707], ["O", 0.0042, 0.1519, 0.6393], ["B", 0.8455, 0.2842, 0.8767], ["O", 0.7808, 0.9567, 0.5027], ["O", 0.6529, 0.5159, 0.3476], ["B", 0.7095, 0.8823, 0.464], ["O", 0.0752, 0.5263, 0.3291], ["O", 0.2761, 0.1664, 0.7135], ["O", 0.3678, 0.5941, 0.8854], ["O", 0.2288, 0.9956, 0.2495], ["O", 0.0586, 0.9663, 0.8687], ["O", 0.6844, 0.0843, 0.2847], ["O", 0.4557, 0.9805, 0.6634], ["O", 0.645, 0.819, 0.8341], ["Al", 0.5414, 0.8983, 0.6303], ["O", 0.6282, 0.7016, 0.6972], ["O", 0.3794, 0.113, 0.7793], ["O", 0.7077, 0.7392, 0.3731], ["O", 0.1968, 0.9303, 0.4708], ["O", 0.532, 0.5322, 0.5027], ["O", 0.8683, 0.7505, 0.8387], ["O", 0.7683, 0.9154, 0.742], ["O", 0.4169, 0.4134, 0.2838], ["O", 0.7303, 0.5162, 0.2308], ["O", 0.0021, 0.9756, 0.2517], ["O", 0.2511, 0.7991, 0.2281], ["O", 0.6113, 0.0163, 0.5831], ["Al", 0.6992, 0.6956, 0.8232], ["O", 0.1438, 0.3132, 0.5796], ["B", 0.0691, 0.7308, 0.5504], ["O", 0.8044, 0.381, 0.8838], ["O", 0.6167, 0.1911, 0.5319], ["O", 0.7488, 0.1908, 0.4418], ["B", 0.6405, 0.5132, 0.4899], ["B", 0.5747, 0.8596, 0.8057], ["B", 0.3004, 0.6641, 0.8646], ["B", 0.8936, 0.642, 0.4908], ["B", 0.94, 0.2713, 0.7477], ["O", 0.0751, 0.7606, 0.8671], ["B", 0.1798, 0.5011, 0.343], ["B", 0.6125, 0.6139, 0.3537], ["O", 0.6319, 0.3848, 0.4934], ["O", 0.4871, 0.2202, 0.6476], ["O", 0.9948, 0.9955, 0.7107], ["O", 0.5172, 0.4609, 0.7082], ["B", 0.3837, 0.4926, 0.3119], ["O", 0.7966, 0.4509, 0.7122], ["O", 0.579, 0.5674, 0.8685], ["O", 0.4772, 0.2736, 0.3552], ["O", 0.2077, 0.1937, 0.2688], ["B", 0.5215, 0.1876, 0.7797], ["O", 0.6463, 0.6057, 0.7717], ["O", 0.185, 0.9288, 0.7401], ["O", 0.3027, 0.113, 0.4061], ["B", 0.422, 0.6382, 0.5857], ["O", 0.132, 0.6618, 0.5312], ["H", 0.7176, 0.2573, 0.1892], ["H", 0.3504, 0.6388, 0.1841], ["H", 0.4597, 0.3991, 0.2018], ["H", 0.5411, 0.6486, 0.198], ["H", 0.2508, 0.0136, 0.8846], ["H", 0.7147, 0.3535, 0.8694], ["H", 0.9988, 0.0056, 0.8628], ["H", 0.0246, 0.4028, 0.9062]]}, "definitions": "The barrier for holes is the channel's valence edge less the insulator's, and that for electrons is the insulator's conduction edge less the channel's. By our own rule, the glass's valence edge passes over one filled level for every 20 anions, which in oxides usually puts it 0.2 to 0.7 eV under the highest, and with nitrogen can put it further. Its conduction edge passes over up to as many empty levels that are spread over fewer than ten atoms.", "notes_on_the_results": {"caveats": ["The barriers rest on the dipoles of the film's faces, which the potential and the assumed amount of hydrogen set, and the standard errors leave that out. The potential feels no long-range field, and nothing keeps a film unpolarised. So a stack's barriers are for the film's middle, between faces whose own can differ by up to 1 eV in the stacks that count. An insulator that is grown on a sheet may meet it quite differently, and its screening of the sheet's gap isn't included."]}, "run_times": ["r²SCAN and HSE06 on the channel in our DFT code, 2 runs (3 to 12 atoms): 22 to 28 s each on 16 vCPUs (AMD EPYC, Intel Xeon).", "melt, quench and vibrations of the glass with PET-MAD, 6 runs (130 atoms): 1,109 to 1,446 s each on 4 vCPUs (Intel Xeon).", "r²SCAN relaxation of the glass in our DFT code, 6 runs (130 atoms): 233 to 2,054 s each on 16 vCPUs (AMD EPYC, Intel Xeon).", "levels of the glass in our DFT code, once with HSE06 and twice with dielectric-dependent PBE0, 6 runs (130 atoms): 219 to 491 s each on 16 vCPUs (AMD EPYC, Intel Xeon).", "melt and quench of the film with PET-MAD, 16 runs (157 atoms): 1,131 to 3,409 s each on 4 vCPUs (AMD EPYC, Intel Xeon).", "relaxation of the sheet on the film with PET-MAD and D3, 16 runs (193 atoms): 766 to 889 s each on 4 vCPUs (AMD EPYC).", "r²SCAN+rVV10 relaxation of the stack in our DFT code, 16 runs (193 atoms): 57 to 166 s each on 16 vCPUs (AMD EPYC, Intel Xeon)."]}